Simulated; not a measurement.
{"formula": "YSc2S", "space_group": "R3m", "property": "magnetic ground state among collinear orders", "method": {"name": "r²SCAN", "program": "dft", "known_error": "On metals with no moment on V to Ni or in an f shell in our tests, it told rightly whether a magnet has a net moment or is an antiferromagnet in 4 of 7, gave moments to 7 of 18 that have no magnetic order, and made weak magnets' moments several times too large. Its competing phases and elements may have used any of our builds. Put on one zero, their energies agreed within 0.13 meV per atom in nine of ten, but about one magnetic run in fifty ended in another state."}, "notes": ["The moments are spins alone, and a site's is that within a sphere whose radius is about 0.4 of its atom's shortest bond.", "A label such as Sc1 counts that element's sites, in the structure's order.", "The polarisation is averaged over about 0.1 eV.", "r²SCAN can give a metal moments that are too large, or that the real one lacks, and can choose the wrong order."], "caution": "Some of these results are doubtful; see the notes after them.", "values": {"magnetic_order": "ferromagnetic", "kind_of_order_is_decided_in_this_method": false, "net_moment_μB_per_formula_unit": 1.03, "magnetisation_T": 0.13, "site_moments_μB": {"Y": 0.34, "Sc1": 0.19}, "spin_polarisation_at_fermi_level_percent": 45, "list_of_orders": [{"order": "parallel spins", "energy_meV_per_magnetic_atom": 0}, {"order": "another order (0.1 μB on Sc)", "energy_meV_per_magnetic_atom": 0.5}, {"order": "spins opposed in 1/3 of the Y–Y pairs at 3.56 Å (0.2 μB on Y and 0.1 μB on Sc)", "energy_meV_per_magnetic_atom": 13.2}, {"order": "no moments", "energy_meV_per_magnetic_atom": 32}]}, "structure": {"cell": {"a": 3.562, "c": 25.996}, "sites": [["Y", "3a", 0, 0, 0], ["Sc", "3a", 0, 0, 0.2246], ["Sc", "3a", 0, 0, 0.4419], ["S", "3a", 0, 0, 0.8336]], "relaxed_in": "r²SCAN", "starting_structure": "a calculated one from the Alexandria database"}, "ground_state": {"method": "r²SCAN", "program": "dft", "energy_above_hull_meV_per_atom": 103}, "notes_on_the_results": {"notes": ["By their coarse meshes of k-points, the list's energies can be several meV off.", "The magnetic order is undecided, since the lowest states are too close to rank with confidence. One of them has opposed spins and no net moment, and the values are for another.", "This is the lowest state found from ten collinear starts. The list's distances and energies, per magnetic atom, are from rougher runs with fewer k-points, on the structure relaxed from parallel spins. With the full k-points, and relaxed only where that promised a gain, the best other state lies 0.8 meV per magnetic atom higher. The atoms that count as magnetic here are all of the Y and half of the Sc."]}}